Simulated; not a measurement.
{"defect": "a vacancy of O", "place": "1.4 Å into the amorphous SiO₂ from interface 2, amorphous ZrO₂ over amorphous SiO₂", "stack": "amorphous ZrO₂ on amorphous SiO₂", "series": ["the O vacancy in a stack of amorphous ZrO₂ on amorphous SiO₂, by its depth at interface 2, amorphous ZrO₂ over amorphous SiO₂"], "model": "The clean cell has 225 atoms and is 11.0 × 11.0 Å in the plane. It repeats 12 Å of amorphous ZrO₂ and 12 Å of amorphous SiO₂, with no vacuum. The periodic stack has 12 Å of amorphous ZrO₂ and 12 Å of amorphous SiO₂, with two abrupt interfaces and no hydrogen. Both glasses were melted and quenched together, with walls to keep their cations from mixing, on the learned potential NEP89, and then annealed on the learned potential PET-MAD, while a restraint kept the layers from polarising along the normal. This one was chosen from 12 that r²SCAN relaxed, by their energies, gaps, built-in fields and odd coordinations. It was made with Hf, of which Zr then replaced all. r²SCAN aged it by keeping whichever of 483 local disturbances lowered it, and relaxed its atoms and its period at a fixed area. It is one model of many possible local structures.", "method": "Plane-wave PAW DFT in our DFT code, with waves that fade out about a cutoff of 510 eV and end at 561, the one k-point (¼, ¼, ¼) and 0.01 eV of Gaussian smearing. The meta-GGA r²SCAN and the screened hybrid HSE06 each relaxed all the atoms, at a fixed lattice. The learned potential PET-MAD, which knows no charge, relaxed 50 starts near this site and proposed 16 forms. Rough neutral single points, and then the relaxed states' orbitals, suggested which charges could be stable with the Fermi level between about -0.5 and 6.7 eV on HSE06's scale below. No charge past ±4 was tried, nor past ±2 in a cell that differs from the clean one only by an O atom or an added H. r²SCAN relaxed the likeliest forms, and some that were built by rule, with the charge +2, +1, 0, −1 or −2. In each charge that it held, it also relaxed any new form among the lowest two that another learned potential found from those forms and 32 or more distortions. That search had two rounds, whose starts and forms are counted together, repeats included. The second had more and other distortions, and handed up to twice as many forms to r²SCAN. HSE06 relaxed the lowest of them and further starts, with the charge +2, +1, 0, −1 or −2. Each charge's lowest state was then solved again, in every functional, with a free spin and a search for lower electronic states. A charge counts only if it stays at the defect. Its periodic images are removed by this study's own solution of Komsa and Pasquarello's model, with a Gaussian charge and a fitted dipole between layers of calculated permittivity, lined up at the far atoms. As a check, HSE06 relaxed each state again in a cell of twice the area, without that search. A layer's band edges are calculated apart, in the same functional on a k-mesh, and lined up by the potential at its inner atoms. They are the bulk material's, and lack a thin layer's confinement, though a monolayer's are those of the lone sheet. A crystal's have r²SCAN's shift from spin–orbit coupling, which nothing else has, and a glass's lie in the tails of its bands. No energy has vibrations or temperature.", "known_errors": "Against 10 measured levels of dangling bonds at Si and SiC under SiO₂, HSE06 was 0.58 eV off on average (28% of the gap). That failed our check, as it did no better between like cases than predicting no change. On Si its +1/0 levels were on average 0.31 eV too low (28%), and its 0/−1 levels 0.13 eV too high (12%). On SiC those of a C adatom over a second-layer C, which may not be the measured centre, were 2.01 eV too high (62%). Against 46 measured levels of main-group defects in bulk crystals, placed in the middle of such stacks' channels, HSE06 gave a value for 43, and was 0.13 eV off on average (7% of the gap). That missed our marks, but beat predicting no change between like cases. Against 24 measured levels of transition metals placed likewise, HSE06 was 0.18 eV off on average (13% of the gap). That passed our check. Against 9 measured levels in insulators, which are less surely assigned, HSE06 gave a value for 7, and was 0.54 eV off on average (8% of the insulator's calculated gap), mostly too low. That missed our marks, but beat predicting no change between like cases. Against 36 measured valence offsets at insulators, HSE06 was 0.73 eV off on average (36% of their size), mostly too low. That missed our marks, but beat predicting no change between like cases. HSE06's isotropic hyperfine couplings were a median of 22% from 9 measured ones. That missed our marks, but beat predicting no change between like cases. A 4×4 k-mesh moved r²SCAN's formation energies of seven defects by up to 0.03 eV (about 1%) in a stack on Si that is 12 Å wide, and a Si vacancy's by 0.18 eV (about 5%) in one of 11 Å. The search for forms had one round unless the method says two, and it can miss a lower one, above all in a glass. After one round, a harder search put some charge over 0.1 eV lower in r²SCAN in 18 of 70 random defects, by 0.55 eV on average (19% of those formation energies) and up to 1.3. After two, a third round did so in 8 of 50 others, by 0.47 eV on average (23% of those formation energies) and up to 1.0. A state with fewer than two unpaired electrons had our DFT code's light search for lower electronic states, and its standard one lowered none of 180 such states. In 139 defects, VASP's r²SCAN levels on the same structures differed by 0.02 eV on average (0.8% of the first layer's HSE06 gap).", "notes": ["In a cell of twice the area, charge −1 relaxed to other bonds, which is part of its change there.", "The defect may have further levels in its own layer's wider gap, since a charge whose orbital lies in the bands of amorphous ZrO₂ can't be kept on it here.", "At a level outside the gap of amorphous ZrO₂, one of the two charges would in time give its carrier to those bands. It stays at the defect here, since this thin cell's gap is wider or its own atoms hold it."], "conventions": "Edges, levels and orbitals count from each functional's own valence edge of amorphous ZrO₂, where that layer comes nearest to the defect. A formation energy has the Fermi level there, and exchanges atoms with O₂ molecules. Atoms keep their numbers in the clean stack. The near atoms' places count from the defect's centre, with z across the layers. Each is at its periodic image nearest that, so a bond may cross the cell's edge. An IAO charge is an atom's charge in our DFT code's intrinsic atomic orbitals. A distortion includes any shift of whole layers against each other, which so small a cell can exaggerate.", "the_site_in_the_clean_stack_in_HSE06": {"atoms": [{"atom": "O62", "bonds_angstrom": ["Si 1.696", "Si 1.706", "Zr 2.362"], "bond_angles_degrees": [89.8, 121.1, 125.8], "iao_charge": -0.89}], "distances_between_its_neighbours_angstrom": [2.91, 3.03, 3.55]}, "band_edges_eV": {"HSE06": {"amorphous ZrO₂": {"valence": 0.0, "conduction": 5.06}, "amorphous SiO₂": {"valence": -0.47, "conduction": 7.0}}, "HISS": {"amorphous ZrO₂": {"valence": 0.0, "conduction": 5.85}, "amorphous SiO₂": {"valence": -0.6, "conduction": 7.95}}, "TASK": {"amorphous ZrO₂": {"valence": 0.0, "conduction": 4.67}, "amorphous SiO₂": {"valence": -0.47, "conduction": 8.03}}, "r²SCAN": {"amorphous ZrO₂": {"valence": 0.0, "conduction": 3.99}, "amorphous SiO₂": {"valence": -0.38, "conduction": 5.99}}}, "lowest held charges as the Fermi level rises through the gap of amorphous ZrO₂": {"HSE06": ["+2", "0"], "HISS": ["+2", "0", "−1"], "TASK": ["+2", "0", "−1"], "r²SCAN": ["+2", "0"]}, "charge_transition_levels": [{"charges": "+2/+1", "eV": {"HSE06": 4.19, "HISS": 4.82, "TASK": 3.45, "r²SCAN": 3.32}, "against amorphous ZrO₂": {"in the gap": ["HSE06", "HISS", "TASK", "r²SCAN"]}, "in_HSE06": {"both_charges_can_be_the_lowest": false, "mass_weighted_distortion_angstrom_root_u": 11.3, "note": "The two charges differ in their bonds, so the distortion and any relaxation energy include that rebonding, which may have a barrier.", "from the edges of amorphous ZrO₂, eV": {"over_valence": 4.19, "under_conduction": 0.87}, "from the edges of amorphous SiO₂, eV": {"over_valence": 4.66, "under_conduction": 2.81}, "at the fixed atoms of charge +1": {"vertical_level_eV": 1.01, "relaxation_energy_eV": 3.18}, "eV in a cell of twice the area": 4.1}}, {"charges": "+2/0", "eV": {"HSE06": 3.64, "HISS": 4.28, "TASK": 3.12, "r²SCAN": 2.85}, "against amorphous ZrO₂": {"in the gap": ["HSE06", "HISS", "TASK", "r²SCAN"]}, "in_HSE06": {"both_charges_can_be_the_lowest": true, "mass_weighted_distortion_angstrom_root_u": 20.0, "note": "The two charges differ in their bonds, so the distortion and any relaxation energy include that rebonding, which may have a barrier.", "from the edges of amorphous ZrO₂, eV": {"over_valence": 3.64, "under_conduction": 1.43}, "from the edges of amorphous SiO₂, eV": {"over_valence": 4.11, "under_conduction": 3.36}, "eV in a cell of twice the area": 3.54}}, {"charges": "+1/0", "eV": {"HSE06": 3.08, "HISS": 3.74, "TASK": 2.8, "r²SCAN": 2.38}, "against amorphous ZrO₂": {"in the gap": ["HSE06", "HISS", "TASK", "r²SCAN"]}, "in_HSE06": {"both_charges_can_be_the_lowest": false, "note": "The two charges differ in their bonds, so the distortion and any relaxation energy include that rebonding, which may have a barrier.", "from the edges of amorphous ZrO₂, eV": {"over_valence": 3.08, "under_conduction": 1.98}, "from the edges of amorphous SiO₂, eV": {"over_valence": 3.56, "under_conduction": 3.92}, "at the fixed atoms of charge +1": {"vertical_level_eV": 5.07, "relaxation_energy_eV": 1.99}, "at the fixed atoms of charge 0": {"vertical_level_eV": 1.16, "relaxation_energy_eV": 1.92}, "eV in a cell of twice the area": 2.99}}, {"charges": "0/−1", "eV": {"HSE06": 5.17, "HISS": 5.78, "TASK": 4.58, "r²SCAN": 4.32}, "against amorphous ZrO₂": {"over the conduction edge": ["HSE06", "r²SCAN"], "in the gap": ["HISS", "TASK"]}, "in_HSE06": {"both_charges_can_be_the_lowest": true, "mass_weighted_distortion_angstrom_root_u": 6.7, "note": "The two charges differ in their bonds, so the distortion and any relaxation energy include that rebonding, which may have a barrier.", "from the edges of amorphous ZrO₂, eV": {"over_valence": 5.17, "under_conduction": -0.11}, "from the edges of amorphous SiO₂, eV": {"over_valence": 5.64, "under_conduction": 1.83}, "at the fixed atoms of charge −1": {"vertical_level_eV": 4.05, "relaxation_energy_eV": 1.12}, "eV in a cell of twice the area": 5.11}}], "U = E(q+1) + E(q−1) − 2E(q), in eV, by q": {"+1": {"HSE06": -1.11, "HISS": -1.08, "TASK": -0.65, "r²SCAN": -0.95}, "0": {"HSE06": 2.09, "HISS": 2.04, "TASK": 1.79, "r²SCAN": 1.95}}, "charge_states": [{"charge": "+2", "formation_energy_eV": {"HSE06": -1.67, "HISS": -2.53, "r²SCAN": 0.13}, "in_HSE06": {"net_spin_moment_mu_B": 0, "atoms": [{"atom": "Si132", "bonds_angstrom": {"O75": 1.579, "O199": 1.599, "O118": 1.61, "O205": 1.816}, "bond_angles_degrees": [101.0, 102.3, 109.4, 112.3, 113.1, 118.1], "iao_charge": 1.81, "iao_charge_in_the_clean_stack": 1.8}, {"atom": "Si150", "bonds_angstrom": {"O216": 1.581, "O96": 1.583, "O208": 1.612, "O59": 1.745}, "bond_angles_degrees": [103.8, 103.9, 105.0, 107.0, 117.1, 118.3], "iao_charge": 1.73, "iao_charge_in_the_clean_stack": 1.74}, {"atom": "Zr21", "bonds_angstrom": {"O115": 1.993, "O85": 2.035, "O208": 2.065, "O170": 2.106, "O187": 2.131, "O102": 2.307}, "iao_charge": 1.7, "iao_charge_in_the_clean_stack": 1.68}, {"atom": "Zr16", "bonds_angstrom": {"O214": 1.921, "O102": 1.964, "O112": 1.976, "O59": 2.25, "O170": 2.473}, "iao_charge": 1.62, "iao_charge_in_the_clean_stack": 1.66}, {"atom": "O208", "bonds_angstrom": {"Si150": 1.612, "Zr21": 2.065}, "bond_angles_degrees": [142.5], "iao_charge": -0.89, "iao_charge_in_the_clean_stack": -0.86}, {"atom": "Zr28", "bonds_angstrom": {"O183": 2.014, "O75": 2.035, "O92": 2.043, "O115": 2.044, "O89": 2.108, "O212": 2.458}, "iao_charge": 1.65, "iao_charge_in_the_clean_stack": 1.64}, {"atom": "O216", "bonds_angstrom": {"Si150": 1.581, "Zr22": 2.07}, "bond_angles_degrees": [158.4], "iao_charge": -0.9, "iao_charge_in_the_clean_stack": -0.91}, {"atom": "Zr31", "bonds_angstrom": {"O105": 1.99, "O187": 2.124, "O103": 2.128, "O223": 2.135, "O115": 2.167, "O89": 2.266, "O203": 2.415}, "iao_charge": 1.63, "iao_charge_in_the_clean_stack": 1.62}], "distances_across_the_defect_angstrom": {"Si150–Zr21": 3.48, "Si132–Zr21": 4.46, "Si132–Si150": 5.33}, "new_bonds_angstrom": {"Zr16–O170": 2.47, "Zr22–O216": 2.07, "O59–Si150": 1.75, "Si132–O205": 1.82}, "broken_bonds_angstrom": {"Zr16–O208": 2.86, "Zr28–O216": 3.5, "Zr31–O85": 3.07, "Zr32–O54": 2.97}, "largest_move_of_a_host_atom_angstrom": {"within 5 Å": 1.43, "beyond": 0.5}, "included_correction_for_periodic_images_eV": 0.26, "near_atoms_angstrom": {"O208": [1.05, -1.21, 0.63], "Zr21": [1.62, 0.54, 1.55], "O75": [-2.31, 0.9, 1.06], "O85": [1.23, 2.34, 0.69], "O115": [-0.02, 0.87, 2.64], "Si150": [0.38, -2.65, 0.92], "O199": [-2.21, 1.0, -1.58], "Si132": [-2.26, 1.84, -0.21], "O118": [-1.14, 3.0, -0.26], "O96": [-0.58, -3.24, -0.19], "Zr28": [-1.95, 0.3, 2.97], "O216": [-0.12, -2.63, 2.42], "Si146": [0.16, 3.55, 0.55], "O170": [3.5, -0.4, 1.37], "O102": [1.9, -0.99, 3.26], "O87": [1.9, -1.98, -2.81], "Si133": [-2.95, 0.08, -2.71], "O59": [1.72, -3.77, 0.94], "O187": [2.27, 1.69, 3.23], "O223": [-0.37, 3.94, 2.08], "Zr16": [2.82, -2.52, 2.45], "Zr31": [0.46, 2.73, 3.63], "O92": [-1.46, -1.21, 4.26], "O205": [-3.79, 2.78, -0.02], "O212": [-3.64, -1.48, 2.83], "O89": [-1.59, 1.97, 4.2], "Zr22": [-0.02, -2.78, 4.48], "O183": [-3.77, 0.89, 3.58], "O112": [2.02, -3.64, 3.87], "O103": [0.8, 1.62, 5.41], "O214": [4.69, -2.3, 2.84], "O203": [2.41, 4.09, 4.09], "O105": [-0.26, 3.98, 5.01]}}, "change of HSE06's formation energy in a cell of twice the area, eV": 0.11}, {"charge": "+1", "formation_energy_eV": {"HSE06": 2.52, "HISS": 2.29, "r²SCAN": 3.45}, "in_HSE06": {"net_spin_moment_mu_B": 1, "atoms": [{"atom": "Si132", "bonds_angstrom": {"O75": 1.602, "O199": 1.606, "O118": 1.645}, "bond_angles_degrees": [110.2, 113.1, 116.5], "iao_charge": 1.43, "iao_charge_in_the_clean_stack": 1.8}, {"atom": "Si150", "bonds_angstrom": {"O216": 1.582, "O96": 1.586, "O208": 1.617, "O59": 1.715}, "bond_angles_degrees": [98.2, 106.4, 107.8, 108.8, 115.7, 118.3], "iao_charge": 1.73, "iao_charge_in_the_clean_stack": 1.74}, {"atom": "Zr21", "bonds_angstrom": {"O115": 1.989, "O85": 2.071, "O170": 2.082, "O208": 2.122, "O187": 2.157, "O102": 2.288}, "iao_charge": 1.61, "iao_charge_in_the_clean_stack": 1.68}, {"atom": "Zr2", "bonds_angstrom": {"O120": 2.043, "O103": 2.043, "O97": 2.074, "O108": 2.105, "O105": 2.131, "O211": 2.158}, "iao_charge": 1.58, "iao_charge_in_the_clean_stack": 1.58}, {"atom": "O89", "bonds_angstrom": {"Zr26": 2.035, "Zr28": 2.161, "Zr31": 2.255}, "bond_angles_degrees": [104.4, 106.0, 142.7], "iao_charge": -0.8, "iao_charge_in_the_clean_stack": -0.8}, {"atom": "Zr28", "bonds_angstrom": {"O183": 2.016, "O75": 2.021, "O92": 2.04, "O115": 2.048, "O89": 2.161, "O212": 2.415}, "iao_charge": 1.64, "iao_charge_in_the_clean_stack": 1.64}, {"atom": "O216", "bonds_angstrom": {"Si150": 1.582, "Zr22": 2.065}, "bond_angles_degrees": [149.3], "iao_charge": -0.9, "iao_charge_in_the_clean_stack": -0.91}], "distances_across_the_defect_angstrom": {"Si132–Zr21": 3.38, "Si150–Zr21": 3.52, "Si132–Si150": 4.22}, "new_bonds_angstrom": {"Zr16–O170": 2.63, "Zr16–O225": 2.8, "Zr22–O216": 2.07, "O59–Si150": 1.72}, "broken_bonds_angstrom": {"Zr2–O89": 2.84, "Zr28–O216": 3.28}, "largest_move_of_a_host_atom_angstrom": {"within 5 Å": 1.29, "beyond": 0.62}, "hirshfeld_spins": {"Si132": 0.48, "Zr21": 0.18, "O75": 0.08}, "hyperfine_couplings_MHz": [{"atom": "Si132", "isotope": "Si-29", "isotropic": -624.0, "principal_values": [-708.4, -582.3, -581.2]}, {"atom": "O199", "isotope": "O-17", "isotropic": -62.5, "principal_values": [-74.4, -57.0, -56.2]}, {"atom": "O75", "isotope": "O-17", "isotropic": -40.5, "principal_values": [-67.0, -27.6, -26.7]}, {"atom": "O118", "isotope": "O-17", "isotropic": -35.1, "principal_values": [-58.3, -23.8, -23.0]}], "localised_orbitals": [{"eV": 1.86, "spin": "up", "filling": 1.0, "share_on_the_near_atoms": 0.96, "largest_shares": {"Si132": 0.46, "Zr21": 0.11, "O75": 0.11, "O118": 0.08}}, {"eV": 4.57, "spin": "down", "filling": 0.0, "share_on_the_near_atoms": 0.91, "largest_shares": {"Si132": 0.35, "Zr21": 0.21, "O75": 0.07, "O118": 0.06}}, {"eV": 5.5, "spin": "up", "filling": 0.0, "share_on_the_near_atoms": 0.36, "largest_shares": {"Zr21": 0.23, "Zr31": 0.06}}], "included_correction_for_periodic_images_eV": 0.07, "near_atoms_angstrom": {"Si132": [-1.17, 1.05, -0.28], "O208": [1.27, -1.42, 0.76], "O75": [-2.05, 0.47, 0.92], "Zr21": [1.61, 0.52, 1.56], "O199": [-1.67, 0.56, -1.73], "O115": [-0.01, 0.81, 2.68], "O118": [-0.92, 2.68, -0.29], "Si150": [0.31, -2.7, 0.99], "O85": [1.36, 2.49, 0.99], "O96": [-0.75, -3.05, -0.14], "Zr28": [-1.95, 0.22, 2.92], "O216": [-0.28, -2.56, 2.45], "Si146": [0.18, 3.52, 0.57], "O170": [3.55, -0.22, 1.34], "O87": [1.88, -1.96, -2.73], "Si133": [-2.79, -0.06, -2.73], "O102": [1.93, -1.0, 3.25], "O187": [2.25, 1.63, 3.29], "O59": [1.51, -3.91, 1.01], "Zr31": [0.46, 2.71, 3.58], "O92": [-1.48, -1.19, 4.32], "O89": [-1.6, 1.98, 4.13], "O212": [-3.63, -1.51, 2.84], "O183": [-3.77, 0.94, 3.42], "Zr22": [-0.03, -2.78, 4.49], "O103": [0.78, 1.61, 5.39], "Zr26": [-3.46, 2.62, 4.65], "O105": [-0.24, 3.96, 4.98], "Zr2": [-0.46, 2.65, 6.65], "O108": [-1.33, 0.83, 7.24], "O211": [-2.59, 2.99, 6.67], "O120": [0.84, 2.33, 8.19], "O97": [-0.32, 4.59, 7.37]}}, "change of HSE06's formation energy in a cell of twice the area, eV": 0.01, "higher_forms_without_the_electronic_search": {"HSE06": [{"eV_higher": 0.11, "net_spin_moment_mu_B": 1, "new_bonds_angstrom": {"Zr22–O216": 2.3, "O75–Si150": 1.71}}], "r²SCAN": [{"eV_higher": 0.07, "net_spin_moment_mu_B": 1, "new_bonds_angstrom": {"Zr22–O216": 2.31, "O75–Si150": 1.71}, "broken_bonds_angstrom": {"Zr39–O105": 3.06}}, {"eV_higher": 0.18, "net_spin_moment_mu_B": 1, "new_bonds_angstrom": {"Zr22–O216": 2.29, "O75–Si150": 1.69}, "broken_bonds_angstrom": {"Zr39–O105": 3.08}}, {"eV_higher": 1.27, "net_spin_moment_mu_B": 1, "broken_bonds_angstrom": {"Zr31–O85": 3.01, "Zr39–O105": 3.07}}]}}, {"charge": "0", "formation_energy_eV": {"HSE06": 5.6, "HISS": 6.04, "r²SCAN": 5.83}, "in_HSE06": {"net_spin_moment_mu_B": 0, "atoms": [{"atom": "Si132", "bonds_angstrom": {"O199": 1.647, "O118": 1.69, "O75": 1.861, "Zr21": 2.904}, "bond_angles_degrees": [80.6, 97.1, 98.4, 104.5, 116.1, 155.4], "iao_charge": 1.05, "iao_charge_in_the_clean_stack": 1.8}, {"atom": "Si150", "bonds_angstrom": {"O96": 1.594, "O216": 1.619, "O208": 1.625, "O75": 1.686}, "bond_angles_degrees": [100.3, 106.1, 110.6, 110.6, 113.7, 114.9], "iao_charge": 1.72, "iao_charge_in_the_clean_stack": 1.74}, {"atom": "Zr21", "bonds_angstrom": {"O170": 2.005, "O115": 2.077, "O85": 2.138, "O187": 2.156, "O208": 2.194, "O102": 2.292, "Si132": 2.904}, "iao_charge": 1.52, "iao_charge_in_the_clean_stack": 1.68}], "distances_across_the_defect_angstrom": {"Si132–Zr21": 2.9, "Si132–Si150": 2.98, "Si150–Zr21": 3.16}, "new_bonds_angstrom": {"Zr21–Si132": 2.9, "Zr22–O216": 2.21, "O75–Si150": 1.69}, "largest_move_of_a_host_atom_angstrom": {"within 5 Å": 1.4, "beyond": 0.51}, "localised_orbitals": [{"eV": 1.92, "spin": "both", "filling": 1.0, "share_on_the_near_atoms": 0.96, "largest_shares": {"Si132": 0.48, "Zr21": 0.14, "O118": 0.1, "O75": 0.09}}], "included_correction_for_periodic_images_eV": 0.0, "near_atoms_angstrom": {"Si132": [-0.5, 0.93, -0.38], "O75": [-1.32, -0.27, 0.78], "Si150": [-0.44, -1.69, 1.03], "O208": [1.15, -1.41, 0.9], "O199": [-1.37, 0.54, -1.73], "Zr21": [1.64, 0.63, 1.56], "O118": [-0.84, 2.57, -0.12], "O115": [-0.05, 1.0, 2.72], "O96": [-0.88, -2.88, 0.06], "O216": [-0.73, -1.94, 2.6], "O85": [1.36, 2.74, 1.34], "Zr28": [-1.8, 0.07, 3.02], "Si146": [0.16, 3.6, 0.66], "O170": [3.51, 0.06, 1.15], "Si133": [-2.54, -0.01, -2.7], "O87": [1.9, -1.93, -2.69], "O102": [1.84, -0.91, 3.25], "O187": [2.31, 1.67, 3.33]}}, "change of HSE06's formation energy in a cell of twice the area, eV": -0.08, "higher_forms_without_the_electronic_search": {"r²SCAN": [{"eV_higher": 0.3, "net_spin_moment_mu_B": 0, "new_bonds_angstrom": {"Zr16–O225": 2.67, "Zr21–Si132": 2.92, "Zr22–O216": 2.09, "O59–Si150": 1.72}, "broken_bonds_angstrom": {"Zr28–O216": 3.23, "Zr39–O105": 3.13}}, {"eV_higher": 0.34, "net_spin_moment_mu_B": 0, "new_bonds_angstrom": {"Si132–Si150": 2.5}}]}}, {"charge": "−1", "formation_energy_eV": {"HSE06": 10.78, "HISS": 11.82, "r²SCAN": 10.15}, "in_HSE06": {"net_spin_moment_mu_B": 1, "atoms": [{"atom": "Si132", "bonds_angstrom": {"O199": 1.661, "O118": 1.708, "O75": 1.932, "Zr21": 2.793}, "bond_angles_degrees": [84.3, 93.5, 96.4, 103.1, 117.4, 158.9], "iao_charge": 1.01, "iao_charge_in_the_clean_stack": 1.8}, {"atom": "Si150", "bonds_angstrom": {"O96": 1.603, "O216": 1.619, "O208": 1.622, "O75": 1.681}, "bond_angles_degrees": [99.6, 106.7, 110.9, 112.3, 113.4, 113.4], "iao_charge": 1.72, "iao_charge_in_the_clean_stack": 1.74}, {"atom": "Zr21", "bonds_angstrom": {"O85": 2.105, "O170": 2.121, "O115": 2.147, "O187": 2.233, "O208": 2.236, "Si132": 2.793}, "iao_charge": 1.21, "iao_charge_in_the_clean_stack": 1.68}, {"atom": "O102", "bonds_angstrom": {"Zr15": 1.984, "Zr16": 2.075, "Zr22": 2.309}, "bond_angles_degrees": [101.8, 104.6, 138.1], "iao_charge": -0.79, "iao_charge_in_the_clean_stack": -0.82}], "distances_across_the_defect_angstrom": {"Si132–Zr21": 2.79, "Si132–Si150": 3.02, "Si150–Zr21": 3.23}, "new_bonds_angstrom": {"Zr16–O170": 2.53, "Zr21–Si132": 2.79, "Zr22–O216": 2.28, "O75–Si150": 1.68}, "broken_bonds_angstrom": {"Zr21–O102": 2.94}, "largest_move_of_a_host_atom_angstrom": {"within 5 Å": 1.39, "beyond": 0.27}, "hirshfeld_spins": {"Zr21": 0.71}, "hyperfine_couplings_MHz": [{"atom": "Si132", "isotope": "Si-29", "isotropic": 97.8, "principal_values": [88.4, 99.5, 105.5]}, {"atom": "Zr21", "isotope": "Zr-91", "isotropic": 49.2, "principal_values": [23.1, 32.2, 92.3]}, {"atom": "Zr28", "isotope": "Zr-91", "isotropic": 5.8, "principal_values": [4.1, 5.7, 7.5]}, {"atom": "Zr31", "isotope": "Zr-91", "isotropic": 3.8, "principal_values": [2.9, 3.2, 5.3]}], "localised_orbitals": [{"eV": 2.1, "spin": "up", "filling": 1.0, "share_on_the_near_atoms": 0.96, "largest_shares": {"Si132": 0.48, "Zr21": 0.14, "O118": 0.11, "O75": 0.1}}, {"eV": 2.25, "spin": "down", "filling": 1.0, "share_on_the_near_atoms": 0.96, "largest_shares": {"Si132": 0.5, "Zr21": 0.12, "O118": 0.11, "O75": 0.1}}, {"eV": 4.65, "spin": "up", "filling": 1.0, "share_on_the_near_atoms": 0.88, "largest_shares": {"Zr21": 0.63}}], "included_correction_for_periodic_images_eV": 0.03, "near_atoms_angstrom": {"Si132": [-0.5, 1.01, -0.44], "O75": [-1.36, -0.28, 0.72], "Si150": [-0.43, -1.66, 0.98], "O208": [1.16, -1.35, 0.93], "Zr21": [1.63, 0.79, 1.35], "O199": [-1.49, 0.66, -1.72], "O118": [-0.82, 2.66, -0.15], "O115": [-0.1, 1.08, 2.58], "O96": [-0.82, -2.87, -0.01], "O216": [-0.8, -1.95, 2.53], "Zr28": [-1.77, 0.04, 2.92], "O85": [1.39, 2.88, 1.33], "O170": [3.46, -0.28, 1.39], "Si133": [-2.63, 0.0, -2.67], "Si146": [0.15, 3.69, 0.66], "O87": [1.93, -1.91, -2.78], "O102": [1.55, -1.17, 3.55], "Zr16": [2.55, -2.47, 2.28], "O187": [2.28, 1.62, 3.32], "Zr22": [0.02, -2.57, 4.55], "Zr15": [2.0, 0.17, 4.94]}}, "change of HSE06's formation energy in a cell of twice the area, eV": -0.14, "higher_forms_without_the_electronic_search": {"HSE06": [{"eV_higher": 0.22, "net_spin_moment_mu_B": 1, "new_bonds_angstrom": {"Zr21–Si132": 3.24, "Si132–Si150": 2.51}}], "r²SCAN": [{"eV_higher": 0.17, "net_spin_moment_mu_B": 1, "new_bonds_angstrom": {"Zr21–Si132": 3.2, "Si132–Si150": 2.56}}]}}], "to_add_to_HSE06's_formation_energies_eV": {"with O from amorphous SiO₂ that is in equilibrium with the element Si": -4.29}, "charges_tried_and_not_held": {"HSE06": {"−2": "an electron lay in the stack's own empty states, wholly or in part"}, "r²SCAN": {"−2": "an electron lay in the stack's own empty states, wholly or in part"}}, "agreement_of_the_functionals": {"formation_energies_of_one_sign": "3 of 4"}, "run_times": ["r²SCAN relaxation in our DFT code, 25 runs (224 to 225 atoms): 62 to 765 s each on 16 vCPUs (AMD EPYC, Intel Xeon).", "search of the defect's forms with the learned potential PET-MAD, 2 runs (224 atoms): 299 to 334 s each on 16 vCPUs (Intel Xeon).", "r²SCAN single point with a search for lower states in our DFT code, 7 runs (224 to 225 atoms): 164 to 434 s each on 16 vCPUs (AMD EPYC, AMD EPYC 9755, Intel Xeon).", "r²SCAN rough single points on the proposed forms in our DFT code, 3 runs (224 atoms): 130 to 260 s each on 16 vCPUs (AMD EPYC, Intel Xeon Platinum 8259CL).", "relaxations with a learned potential, and not DFT, 8 runs (224 atoms): 6 to 17 s each on one shared H100.", "HSE06 relaxation in our DFT code, 2 runs (224 to 225 atoms): 460 to 1,597 s each on 16 vCPUs (AMD EPYC).", "HSE06 single point with a search for lower states in our DFT code, 9 runs (224 to 225 atoms): 636 to 2,565 s each on 32 vCPUs (AMD EPYC, Intel Xeon).", "HSE06 relaxation in our DFT code, 10 runs (224 to 449 atoms): 19 to 165 s each on one H100.", "HISS single point with a search for lower states in our DFT code, 5 runs (224 to 225 atoms): 663 to 1,448 s each on 32 vCPUs (AMD EPYC, Intel Xeon).", "TASK single point with a search for lower states in our DFT code, 5 runs (224 to 225 atoms): 143 to 454 s each on 16 vCPUs (AMD EPYC).", "HSE06 relaxation in our DFT code (450 atoms): 30 s on one H200."]}